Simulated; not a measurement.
{"formula": "Y3GaS6", "space_group": "Cmc2_1", "property": "point defect", "of": {"defect": "Y vacancy", "site": ["Y", "8b", 0.185, 0.4002, 0.0875]}, "method": {"name": "r²SCAN supercell at one k-point, searched from several starting structures in PBEsol, corrected for its size, and set against HSE06's band edges", "program": "VASP 6.6.1, with our DFT code for the band edges and the permittivity, and pydefect 0.10.1 for the correction", "known_error": "This sort of defect wasn't checked systematically, but donors' levels deeper than 0.1 eV were 0.4 eV from measured ones on average, and anion vacancies' 0.6 eV; formation energies were 0.5 eV off for Schottky and Frenkel pairs, nearly all in halides, and a like calculation of neutral oxygen vacancies was 0.8 eV off."}, "notes": ["At a charge of −1 or above, the vacancy's holes can bond the anions around it in many ways. So further starting structures brought those anions together, or moved one towards the empty site. The most promising new structures, if any, were also relaxed in r²SCAN, and count where it finds them clearly lower. A still lower one isn't ruled out.", "The remaining notes are on the crystal's structure and ground state.", "The gap in r²SCAN is typically 20 to 30% too narrow, by our tests."], "caution": "Some of these results are doubtful; see the notes after them.", "structure": {"cell": {"a": 10.694, "b": 13.287, "c": 6.451}, "sites": [["Y", "4a", 0, 0.0984, 0], ["Y", "8b", 0.185, 0.4002, 0.0875], ["Ga", "4a", 0, 0.2996, 0.6251], ["S", "4a", 0, 0.2832, 0.2758], ["S", "4a", 0, 0.459, 0.7691], ["S", "8b", 0.1626, 0.03, 0.2928], ["S", "8b", 0.1647, 0.2331, 0.8025]], "relaxed_in": "r²SCAN", "starting_structure": "a calculated one from the Materials Project"}, "values": {"host_band_gap_eV": 3.1, "stable_charges": [3, 1, -1, -3], "further_charges_may_be_stable": true, "transition_levels": [{"charges": "+3/+1", "above_valence_band_eV": 0.59, "below_conduction_band_eV": 2.5}, {"charges": "+1/-1", "above_valence_band_eV": 1.1, "below_conduction_band_eV": 2.0}, {"charges": "-1/-3", "above_valence_band_eV": 1.69, "below_conduction_band_eV": 1.41}], "formation_energy_with_fermi_level_at_valence_band_top_eV": {"+3": -0.25, "+2": 0.59, "+1": 0.94, "0": 2.35, "-1": 3.14, "-3": 6.51}, "formation_energy_with_fermi_level_in_mid_gap_eV": 1.59, "growth_for_these_energies": {"favours_the_defect": "most", "chemical_potentials_from_elements_at_0_K_eV": {"Y": -6.05}, "in_equilibrium_with": ["elemental S", "solid Ga₂S₃ from the Materials Project"]}, "opposite_growth": {"chemical_potentials_from_elements_at_0_K_eV": {"Y": -4.37}, "in_equilibrium_with": ["solid Y₂S₃ (structure by analogy)", "solid GaS from the Materials Project"], "adds_to_formation_energy_eV": 1.68}}, "ground_state": {"method": "r²SCAN", "program": "our DFT code", "energy_above_hull_meV_per_atom": 0, "magnetic_order": "none"}, "notes_on_the_results": {"notes": ["Charges from +3 to −3 were calculated, in a supercell of 60 atoms whose images lie 10.7 Å apart. There, at one mean-value k-point, away from Γ, VASP relaxed 65 defect structures with PBEsol, and then, with r²SCAN, the best at each charge that the defect held. A relaxation stops, often at its first step in the second functional, once it is predicted to gain under 4 meV more in the first or 8 meV in the second, and that gain is counted. One that runs out of steps may have up to 50 meV left. The size correction (after Kumagai and Oba) uses a static permittivity of 12.3 to 13.3 by axis. Of two sites it is on the one that is lowest at a charge of −3, by 0.74 eV in PBEsol. Its other charges were started only there, and on another site its levels may differ.", "Aligned by the mean electrostatic potential, HSE06's valence-band top lies 0.39 eV below r²SCAN's, and its conduction-band bottom 0.19 eV above r²SCAN's, whose gap is 2.52 eV with the supercell's settings. Unless it is said below, a deep level stays put while those edges move, so its depth changes by that edge's shift.", "The level (+3/+1) takes more than one electron at once (negative U), and there the charge +2 lies 0.25 eV higher. The level (+1/−1) takes more than one electron at once (negative U), and there the charge 0 lies 0.31 eV higher. The level (−1/−3) takes more than one electron at once (negative U), and there the charge −2 lies 0.21 eV higher with its hole self-trapped (and its self-interaction taken out).", "At a charge of −3, its 7 nearest S (at first 2.67 to 2.96 Å away) move by up to 0.2 Å outwards. At a charge of −1, its 7 nearest S (at first 2.67 to 2.96 Å away) move by up to 0.2 Å outwards and 0.7 Å inwards, and two S have formed a bond of 2.09 Å. At a charge of +1, one S atom nearby moves 2.2 Å, into the empty site, and then has 2 S at 2.06 to 2.10 Å. At a charge of +3, one S atom nearby moves 1.4 Å towards the site, and then has 2 S at 2.08 Å, while one other S atom moves 0.8 Å, and 5 atoms have between them formed 3 S–S bonds of 2.07 to 2.12 Å.", "The following capture's numbers are only for information, and aren't settled, since one of its two states is never stable. At a charge of −2 the defect can capture an electron from the conduction-band bottom, which frees 1.61 eV. The atoms then move, by 3.4 amu^½ Å in mass-weighted distance, and give 0.68 eV to phonons, so the emission peaks at 0.93 eV. Of that relaxation, 0.16 eV is the correction for the cell's size, mostly for the ions' polarisation beyond it. The motion and its forces are only those within the cell. By the forces that set off that motion, the phonons' mean energy is 29 meV, and so the Huang–Rhys factor is 24. That makes the band 0.33 eV wide at half its height in the cold, and 0.46 eV at 300 K. The two states' parabolas cross 0.32 eV up, which is the classical barrier to capture without light. Any error in HSE06's gap passes into these energies. This capture is at the level (−2/−3), 1.48 eV above the valence-band top and 1.61 eV below the conduction-band bottom. That isn't among the levels above, since the state at a charge of −2 misses being stable by 0.21 eV where it comes nearest. In that state the hole traps itself. It is shared by two S, which close from 3.42 to 3.00 Å and hold 38% and 28% of its orbital.", "With the Fermi level at the valence-band top, Ga on Y's site and a distant vacancy of Ga together cost 0.7 eV less, so there this vacancy may turn into such a pair.", "With the Fermi level at the valence-band top, the formation energy is 5.03 eV at a charge of −2. By these runs that charge is never stable.", "With the Fermi level less than 0.08 eV above the valence-band top, or less than 0.92 eV below the conduction-band bottom, its energy is below zero, so it would form until it had pushed the Fermi level back.", "The size correction reaches 1.7 eV, so the energy at a charge of −3 is less sure. Only the nearest neighbours are listed, so longer bonds may be left out. HSE06 often makes so wide a gap too narrow, by a few tenths of an eV or, in the widest, by over 2 eV, so levels may lie further from one edge or both than is given, and one just inside the true gap may be missed. The edges' error also passes into the formation energies of charged states, and of those with a shallow or localised carrier."]}, "run_times": {"this_property": ["Our DFT code, r²SCAN single point (20 atoms, 24 k-points): 18 s on 4 vCPUs (AMD EPYC).", "Our DFT code, HSE06 single point with band energies (20 atoms, 36 k-points, bands at 3 k-points): 2.4 min on 32 vCPUs (AMD EPYC).", "Our DFT code, r²SCAN single point with band energies (20 atoms, 54 k-points, bands at 4 k-points): 39 s on 4 vCPUs (AMD EPYC).", "Our DFT code, r²SCAN DFPT Γ-point phonons, permittivity and Born charges with their ground state (20 atoms, 48 k-points, further k-points of its own for the field's response): 91 s on 16 vCPUs (AMD EPYC).", "pydefect, finite-size charge corrections, 77 runs: 2 to 4 s each on 4 vCPUs, summing to 3.0 min.", "Its runs, timed or not, include those on the perfect crystal, and any on an element, but not those behind its hull of competing phases."]}}